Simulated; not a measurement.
{"formula": "K2PbNi(NO2)6", "space_group": "Fm-3", "property": "band gap and magnetic moments under pressure", "method": {"name": "r²SCAN+U (U = 2.4 eV on Ni), from cells of slightly less and more volume with the shape and atoms relaxed, at 0 K", "program": "dft", "known_error": "In our tests of r²SCAN on nine mostly stiff crystals without moments, the gap's dE/d ln V was on average 1.0 eV from the measured one and its dE/dP 7 meV per GPa, though a soft crystal's error per GPa can be many times that, and those tests say nothing of a magnet's slopes."}, "notes": ["The slopes leave out spin–orbit coupling, which can change them.", "The remaining notes are on the crystal's structure and ground state.", "In our tests on oxides of divalent Mn or Ni, the gap in r²SCAN with a U was mostly too narrow, by up to 1.8 eV.", "r²SCAN+U can choose the wrong magnetic order, or give one to a crystal that really has none."], "caution": "The crystal's structure or ground state is in some doubt; see the notes after the results.", "values": {"gap_slope_with_pressure_meV_per_GPa": -104, "gap_slope_with_log_volume_eV": 3.92, "least_direct_gap_slope_with_log_volume_eV": 3.92, "log_moment_slope_with_log_volume": -0.09, "hydrostatic_bulk_modulus_GPa": 37.8}, "structure": {"cell": {"a": 10.564}, "sites": [["K", "8c", 0.25, 0.25, 0.25], ["Pb", "4a", 0, 0, 0], ["Ni", "4b", 0.5, 0.5, 0.5], ["N", "24e", 0.303, 0, 0], ["O", "48h", 0, 0.1009, 0.2422]], "relaxed_in": "r²SCAN+U (U = 2.4 eV on Ni)", "starting_structure": "a measured one from the Crystallography Open Database"}, "ground_state": {"method": "r²SCAN+U", "program": "dft", "energy_above_hull_meV_per_atom": 112, "band_gap_eV": 1.89, "band_gap_with_spin_orbit_eV": 1.87, "magnetic_order": "ferromagnetic", "kind_of_order_is_decided_in_this_method": false}, "notes_on_the_results": {"notes": ["With 2% less and more volume (steps of 0.02 in ln V), and the shape and atoms relaxed, in the same magnetic order, the pressure changes by +0.80 and −0.72 GPa, which is a bulk modulus of 37.8 GPa.", "The r²SCAN+U gap changes by −80 meV when squeezed and by +77 meV when stretched, so dE/d ln V is 3.92 eV and dE/dP is −103.7 meV per GPa.", "The gap stays direct, so the least direct gap has nearly the same slope.", "The integral of the spin density's size, which is 0.10 μB per atom, changes by +0.18% when squeezed and by −0.17% when stretched, so d ln m/d ln V is −0.09. The net moment doesn't change.", "The remaining notes are on the crystal's structure and ground state.", "The magnetic order is undecided, since the lowest states are too close to rank with confidence. The spins lie 7.5 Å or more apart and hardly couple, so they would be paramagnetic at all but the lowest temperatures.", "The gap depends on the order: in r²SCAN+U and on the same k-points, another state, with opposed spins and no net moment, has a gap that is 0.23 eV wider."]}, "run_times": {"this_property": ["r²SCAN+U relaxation in a fixed cell, 3 runs (22 atoms, 5×5×5 k-mesh, spin-polarised): from 8 s (1 step) to 17 s (4 steps) on 16 vCPUs (AMD EPYC), summing to 42 s.", "r²SCAN+U single point with band energies, 3 runs (22 atoms, 5×5×5 k-mesh, bands at 11 k-points, spin-polarised): 8 to 10 s each on 16 vCPUs (AMD EPYC), summing to 27 s.", "Together these used 18 vCPU-minutes."]}}